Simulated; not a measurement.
{"formula": "Rb2PtH6", "space_group": "Fm-3m", "property": "effective masses", "method": {"name": "r²SCAN without spin–orbit coupling or phonons, as the bare bands' conductivity masses, averaged over each edge's carriers at 300 K", "program": "The DFT code and BoltzTraP2 26.3.1", "known_error": "We have no test on bands as narrow as its holes', whose masses depend strongly on the functional, and whose real carriers often hop as small polarons, while in our tests the electrons' masses of 12 semiconductors were 8% off HSE06's."}, "notes": ["The distance to the next band is the least at one k-point, among the states within 0.1 eV of the edge.", "Spin–orbit coupling on its heavy atoms can change the masses markedly.", "Coordinates of k are in the reciprocal axes of the conventional cell.", "The remaining notes are on the crystal's structure and ground state.", "The gap in r²SCAN is typically 20 to 30% too narrow, by our tests.", "With spin–orbit coupling a gap in r²SCAN is usually too narrow, so it needn't be nearer the real one than the gap without."], "structure": {"cell": {"a": 8.505}, "sites": [["Rb", "8c", 0.25, 0.25, 0.25], ["Pt", "4a", 0, 0, 0], ["H", "24e", 0.193, 0, 0]], "relaxed_in": "r²SCAN", "starting_structure": "a calculated one from the Materials Project"}, "values": {"electron_mass_mₑ": 0.69, "electron_density_of_states_mass_mₑ": 1.4, "effective_density_of_conduction_states_at_300_K_per_cm3": 4.3e+19, "conduction_bottom_at": "X", "distance_to_the_next_conduction_band_eV": 2.4, "hole_mass_mₑ": 9.1, "hole_density_of_states_mass_mₑ": 25, "effective_density_of_valence_states_at_300_K_per_cm3": 3.1e+21, "valence_top_at": "near k = (1, 0.25, 0.25)", "distance_to_the_next_valence_band_eV": 0.0}, "ground_state": {"method": "r²SCAN", "program": "dft", "energy_above_hull_meV_per_atom": 0, "magnetic_order": "none"}, "notes_on_the_results": {"notes": ["The valence band comes within 0.02 eV of its top at X too."]}, "run_times": {"this_property": ["r²SCAN single point with band energies, 4 runs (9 atoms, 4×4×4 k-mesh): from 4 s (bands at 1 k-point) to 8 s (bands at 109 k-points) on 4 vCPUs (AMD EPYC), summing to 24 s.", "r²SCAN single point with band energies, 2 runs (9 atoms, 4×4×4 k-mesh, bands at 320 k-points): 6 s each on 16 vCPUs (AMD EPYC).", "BoltzTraP2, band interpolation and Boltzmann transport (9 atoms, 4 bands, 184 irreducible k-points): 5 s on 4 vCPUs (Intel Xeon).", "Together these used 5.1 vCPU-minutes."]}}